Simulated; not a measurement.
{"formula": "Sr2Nb2O7", "space_group": "Cmc2_1", "property": "the electronic and static permittivities, Born charges and optical vibrations at Γ", "method": {"name": "the dielectric response, starting from the crystal as relaxed in LDA", "program": "our DFT code", "run_in": "LDA", "as_run": ["Our DFT code calculated the response to a field and the vibrations at Γ by perturbation theory in LDA, for the relaxed crystal."], "by_quantity": ["birefringence: LDA, of the electrons alone, at long wavelengths; in size", "refractive index: LDA, of the electrons alone, at long wavelengths"], "in_general": "Perturbation theory gives the electronic permittivity and, except in most magnets, the Born charges. Where it can't take the ground state's functional, another stands in. Harmonic vibrations give the ions' part. Against measurements, r²SCAN's electronic permittivity was typically 5% off (HSE06's 2%), at worst 31% high or 66% low, and the top frequency 3%. Across 120 crystals, r²SCAN's static permittivity was typically 4% off below 20, and 21% above. Our DFT code gives the electrons' response and force constants. A repeat uses VASP. Our own scripts take slopes where runs give only forces or Berry phases, impose symmetry and sum rules, find the modes, and apply Gonze and Lee's formulas."}, "notes": ["Our DFT code calculated the response to a field and the vibrations at Γ by perturbation theory in LDA, for the relaxed crystal."], "values": {"electronic_permittivity": 4.88, "static_permittivity": 47.0, "refractive_index": 2.21, "birefringence": 0.133, "lowest_optical_vibration_at_Γ_in_cm⁻¹": 56, "highest_vibration_at_Γ_without_the_longitudinal_shift_in_cm⁻¹": 860, "highest_vibration_at_Γ_with_the_longitudinal_shift_in_cm⁻¹": 863}, "structure": {"cell": {"a": 3.925, "b": 26.506, "c": 5.618}, "sites": [["Sr", "4a", 0, 0.0526, 0], ["Sr", "4a", 0, 0.2097, 0.4406], ["Nb", "4a", 0, 0.3384, 0.4727], ["Nb", "4a", 0, 0.4431, 0.9962], ["O", "4a", 0, 0.0475, 0.5167], ["O", "4a", 0, 0.1506, 0.0021], ["O", "4a", 0, 0.2856, 0.6894], ["O", "4a", 0, 0.2983, 0.2089], ["O", "4a", 0, 0.3904, 0.7836], ["O", "4a", 0, 0.4071, 0.2976], ["O", "4a", 0, 0.4929, 0.7357]], "relaxed_in": "LDA", "starting_structure": "a measured one from the Crystallography Open Database"}, "notes_on_the_results": {"notes": ["Electronic permittivity ε∞, with the ions held: 5.16 along a, 4.57 along b and 4.92 along c, with a mean of 4.88. Well below the gap and above the vibrations, the mean gives a refractive index of 2.210, and the birefringence is 0.133.", "Born charges in e, as means over directions, with their range over an element's sites: Sr +2.46 to +2.79, Nb +6.75 to +7.11, O −3.02 to −2.29.", "Static permittivity, with the ions free and the cell held: 61.3 along a, 26.5 along b and 53.2 along c, with a mean of 47.0. Of the 42.1 that the ions add to the mean, 11.3 comes from the vibration at 181 cm⁻¹ (kinetic energy 69% O and 26% Nb), 5.23 from that at 107 cm⁻¹ (48% Nb and 45% Sr) and 4.34 from that at 56 cm⁻¹ (58% Sr, 31% O and 11% Nb). The polar vibrations' mean frequency, weighted by what each adds and taken over inverse squares, is 104 cm⁻¹.", "Optical vibrations at Γ, without the longitudinal shift, run from 56 to 860 cm⁻¹, and number 63. The lowest one's kinetic energy is 58% Sr, 31% O and 11% Nb, and the highest one's 95% O. With the field that a long polar wave brings, the highest frequency in any direction is 863 cm⁻¹."]}, "run_times": {"this_calculation": ["Our DFT code, LDA DFPT Γ-point phonons, permittivity and Born charges with their ground state (22 atoms, 80 k-points, further k-points of its own for the field's response): 65 s on 16 vCPUs (AMD EPYC)."]}}